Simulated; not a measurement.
{"formula": "C11H14O3", "space_group": "P1", "property": "refractive index and optical absorption", "method": {"name": "r²SCAN+rVV10 by independent particles, moved to HSE06's gap, without excitons, local fields, phonons or spin–orbit coupling", "program": "dft", "known_error": "In our tests on three crystals of molecules or rare-gas atoms the refractive index was 6 to 9% too high, partly because their relaxed cells are denser than the measured ones."}, "notes": ["The onsets rest on HSE06's gap, which is too narrow in such crystals, and leave out excitons, which lower a real edge and so take back much of that error, or reverse it. In our two tests, that gap lay 0.3 and 0.4 eV above the measured edge of absorption.", "Coordinates of k are in the reciprocal axes of the conventional cell.", "The remaining notes are on the crystal's structure and ground state.", "In a crystal of molecules, the gap in r²SCAN+rVV10 was typically 35 to 45% narrower than by G₀W₀ in our tests."], "values": {"refractive_index_at_long_wavelengths": 1.64, "electronic_permittivity": 2.7, "refractive_index_at_589_nm": 1.66, "refractive_index_at_589_nm_by_polarisation": {"at 53° from b": 1.62, "at 44° from b": 1.67, "at 42° from c": 1.7}, "birefringence_at_long_wavelengths": 0.069, "birefringence_at_589_nm": 0.078, "abbe_number": 52, "onset_of_direct_absorption_at_1_per_μm_eV": 5.7, "onset_above_band_gap_eV": 0.02, "onset_of_direct_absorption_at_10_per_μm_eV": 5.72, "direct_absorption_at_589_nm_per_μm": 0, "efficiency_of_an_ideal_solar_cell_0.5_μm_thick_by_direct_absorption_percent": 0.0}, "structure": {"cell": {"a": 5.797, "b": 6.391, "c": 7.256, "alpha": 67.28, "beta": 84, "gamma": 66.7}, "sites": [["C", "1a", 0, 0, 0], ["C", "1a", -0.0108, 0.3121, 0.6952], ["C", "1a", 0.0121, 0.0684, 0.1771], ["C", "1a", 0.1431, 0.7229, 0.0862], ["C", "1a", 0.1585, 0.615, 0.9314], ["C", "1a", 0.2798, 0.9049, 0.2626], ["C", "1a", 0.3765, 0.6908, 0.1919], ["C", "1a", 0.4104, 0.9479, 0.3744], ["C", "1a", 0.7206, 0.3429, 0.7433], ["C", "1a", 0.7512, 0.0857, 0.8883], ["C", "1a", 0.7778, 0.9269, 0.7666], ["H", "1a", 0.0267, 0.6517, 0.2025], ["H", "1a", 0.2537, 0.415, 0.9908], ["H", "1a", 0.2524, 0.6927, 0.7985], ["H", "1a", 0.3292, 0.1088, 0.4142], ["H", "1a", 0.4518, 0.5126, 0.3157], ["H", "1a", 0.5274, 0.7047, 0.0893], ["H", "1a", 0.6023, 0.8224, 0.4294], ["H", "1a", 0.6005, 0.0796, 0.9911], ["H", "1a", 0.591, 0.9552, 0.7209], ["H", "1a", 0.6, 0.4146, 0.6095], ["H", "1a", 0.6524, 0.4767, 0.8152], ["H", "1a", 0.8785, 0.9841, 0.6306], ["H", "1a", 0.8786, 0.0143, 0.2843], ["H", "1a", 0.9646, 0.2641, 0.138], ["O", "1a", 0.0684, 0.4345, 0.5523], ["O", "1a", 0.1467, 0.1124, 0.8422], ["O", "1a", 0.906, 0.6708, 0.8734]], "relaxed_in": "r²SCAN+rVV10", "starting_structure": "a measured one from the Crystallography Open Database"}, "ground_state": {"method": "r²SCAN+rVV10", "program": "dft", "energy_above_hull_meV_per_atom": 183, "magnetic_order": "none"}, "notes_on_the_results": {"notes": ["Every transition is moved up by 0.99 eV, which makes the least direct gap 5.70 eV, as in HSE06. That is also its band gap, to within 0.02 eV.", "The transition across r²SCAN+rVV10's least direct gap, at a point near k = (0.52, 0.54, 0.36), is allowed: its Kane energy 2|p|²/m is 1.36 eV, as a mean over polarisations.", "Some polarisation reaches 1 per μm at 5.70 eV, and at 6.24 eV all of them do, a spread of 0.55 eV. The first polarisation lies at 34° from a and the last at 45° from b, 88° apart.", "Up to 13 eV, the mean ε₂, smoothed by 0.1 eV, has peaks of 1.0 at 5.9 eV, 1.2 at 6.5 eV, 1.4 at 7.7 eV and 2.2 at 10.1 eV.", "The remaining notes are on the crystal's structure and ground state.", "Its volume ends 7% smaller than in the measured structure from which it began. The calculation leaves out thermal and zero-point expansion."]}, "run_times": {"this_property": ["HSE06 single point with band energies (28 atoms, 36 k-points, bands at 9 k-points): 22 s on 16 vCPUs (AMD EPYC).", "r²SCAN+rVV10 single point with independent-particle optics (28 atoms, 80 k-points, 40-point k-mesh for the optics, 99 bands, k·p interpolation between the k-points): 24 s on 16 vCPUs (AMD EPYC).", "r²SCAN+rVV10 single point with independent-particle optics (28 atoms, 80 k-points, 1 k-point for the optics, 43 empty bands): 18 s on 16 vCPUs (AMD EPYC).", "Together these used 17 vCPU-minutes."]}}